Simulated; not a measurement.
{"formula": "LiSrInF6", "space_group": "P312", "property": "effective masses", "method": {"name": "r²SCAN without spin–orbit coupling or phonons, as the bare bands' conductivity masses, averaged over each edge's carriers at 300 K", "program": "The DFT code and BoltzTraP2 26.3.1", "known_error": "We have no test on bands as narrow as its holes', whose masses depend strongly on the functional, and whose real carriers often hop as small polarons, while in our tests the electrons' masses of 12 semiconductors were 8% off HSE06's."}, "notes": ["A carrier's mass is the harmonic mean over directions.", "The distance to the next band is the least at one k-point, among the states within 0.1 eV of the edge.", "Coordinates of k are in the reciprocal axes of the conventional cell.", "The remaining notes are on the crystal's structure and ground state.", "The gap of a halide in r²SCAN is typically 25 to 35% too narrow, by our tests."], "structure": {"cell": {"a": 5.341, "c": 5.288}, "sites": [["Li", "1a", 0, 0, 0], ["Sr", "1d", "1/3", "2/3", 0.5], ["In", "1e", "2/3", "1/3", 0], ["F", "6l", 0.3287, 0.0248, 0.2166]], "relaxed_in": "r²SCAN", "starting_structure": "a calculated one from the Alexandria database"}, "values": {"electron_mass_mₑ": 0.64, "electron_masses_by_direction_mₑ": {"in the ab plane": 0.64, "along c": 0.65}, "electron_density_of_states_mass_mₑ": 0.64, "effective_density_of_conduction_states_at_300_K_per_cm3": 1.3e+19, "conduction_bottom_at": "Γ", "distance_to_the_next_conduction_band_eV": 3.94, "hole_mass_mₑ": 13, "hole_masses_by_direction_mₑ": {"in the ab plane": 11, "along c": 19}, "hole_density_of_states_mass_mₑ": 29, "effective_density_of_valence_states_at_300_K_per_cm3": 3.8e+21, "valence_top_at": "near k = (0.31, −0.15, 0.01)", "distance_to_the_next_valence_band_eV": 0.0}, "ground_state": {"method": "r²SCAN", "program": "dft", "energy_above_hull_meV_per_atom": 34, "magnetic_order": "none"}, "run_times": {"this_property": ["r²SCAN single point with band energies, 3 runs (9 atoms, 81 k-points): from 12 s (bands at 1 k-point) to 20 s (bands at 65 k-points) on 4 vCPUs (Intel Xeon), summing to 48 s.", "r²SCAN single point with band energies, 3 runs (9 atoms, 81 k-points): from 7 s (bands at 288 k-points) to 19 s (bands at 320 k-points) on 16 vCPUs, summing to 33 s.", "BoltzTraP2, band interpolation and Boltzmann transport (9 atoms, 9 bands, 350 irreducible k-points): 11 s on 4 vCPUs (AMD EPYC).", "Together these used 13 vCPU-minutes."]}}